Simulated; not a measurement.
{"formula": "Ti3AlC2", "space_group": "P6_3/mmc", "property": "dilute substitutional solute", "of": {"solute": "N", "on_the_site_of": "C"}, "method": {"name": "r²SCAN supercell, relaxed in a fixed cell and corrected for its strain", "program": "dft", "known_error": "In pure non-magnetic metals, plain r²SCAN missed 22 measured heats of solution by 0.13 eV on average and up to 0.5, 32 changes of volume by 0.6 Å³ and up to 3.8, with transition metals' the worst, and 18 bindings with a vacancy by 0.07 eV and up to 0.2, and all three heats at saturation were 0.3 to 0.7 eV too high; no compound was checked."}, "notes": ["One atom of N took the place of one of C in a supercell of 108 atoms that repeats every 9.2 Å, and the atoms were relaxed in the fixed cell."], "values": {"replaces": "C", "heat_of_solution_from_its_element_eV": -4.07, "chemical_potential_of_the_replaced_atom_for_that_heat_from_its_element_eV": -1.88, "heat_of_solution_at_saturation_eV": -0.25, "change_of_volume_Å3_per_solute_atom": -2.0}, "structure": {"cell": {"a": 3.069, "c": 18.631}, "sites": [["Ti", "2a", 0, 0, 0], ["Ti", "4f", "1/3", "2/3", 0.1271], ["Al", "2b", 0, 0, 0.25], ["C", "4f", "1/3", "2/3", 0.5694]], "relaxed_in": "r²SCAN", "starting_structure": "a calculated one from the Materials Project"}, "ground_state": {"method": "r²SCAN", "program": "dft", "energy_above_hull_meV_per_atom": 0, "magnetic_order": "none"}, "notes_on_the_results": {"notes": ["Its heat of solution on C is −4.07 eV, counted from N₂ molecules, so dissolving it gives off heat. That is for the growth of the host that favours the solute most, with a chemical potential, counted from the element at 0 K, of −1.88 eV for C, in equilibrium with solid Ti₃C₂ from Alexandria and solid Ti₂AlC from the Materials Project. At saturation the heat on C is −0.25 eV, with chemical potentials, counted from the elements at 0 K, of −3.23 eV for N and −1.29 eV for C, in equilibrium with solid TiAl₃, solid Ti₂AlN from the Materials Project and solid Ti₆C₃N₂ (structure by analogy). That heat depends on how stable solid Ti₆C₃N₂ really is, for which only a predicted structure was used. With little or no cost even then, it may dissolve far beyond the dilute limit, or form a compound that isn't listed. The other elements' sites weren't calculated, and may be cheaper.", "Relaxing moves the nearest atoms: 6 Ti by 0.01 Å inwards on average. The N stays on the site, and as nearest neighbours has 6 Ti at 2.05 to 2.19 Å. By the cell's stress and the host's bulk modulus, each atom of N would shrink the crystal by 2.0 Å³, or 16% of a mean atom's volume. This state has no moments, and no run started with one on the solute.", "No site between the atoms was calculated. The cell was relaxed again after the N had been pushed 0.3 Å off its place, so that no symmetry could hold it. That gained no more than 0.02 eV. A lower form may still have been missed. Zero-point motion and the entropy of vibrations are left out."]}, "run_times": {"this_property": ["Choice of a supercell: 2 s on 16 vCPUs (AMD EPYC).", "r²SCAN single point (12 atoms, 1,764 k-points): 16 s on 4 vCPUs (AMD EPYC 9R45).", "r²SCAN single point, 4 runs: from 9 s (12 atoms, 1,764 k-points) to 2.6 min (108 atoms, 196 k-points) on 16 vCPUs (AMD EPYC), summing to 4.2 min.", "r²SCAN relaxation in a fixed cell, 3 runs (108 atoms, 18 k-points): from 51 s (3 steps) to 1.9 min (5 steps) on 16 vCPUs (AMD EPYC), summing to 4.0 min.", "Together these used 2.2 vCPU-hours.", "Its runs, timed or not, include those on the perfect crystal, but not any shared ones behind its elements' energies and its competing phases."]}}